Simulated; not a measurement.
{"formula": "ErPdBi", "space_group": "F-43m", "property": "the elastic constants, and the bulk, shear and Young's moduli, in HSE06+D3", "method": {"name": "small strains in HSE06, starting from the crystal as relaxed in HSE06+D3", "program": "dft", "run_in": "HSE06+D3", "as_run": ["The DFT code strained the relaxed crystal in HSE06+D3. Its stresses aren't corrected for its coarse k-mesh, since r²SCAN may not hold this insulator's state."], "in_general": "The crystal is relaxed in HSE06, with D3 dispersion if its ground state is in HSE06+D3 or has layers, chains or molecules, and strained slightly along each independent direction, in its magnetic order. Each cell's atoms are relaxed on a coarse k-mesh, and r²SCAN's change of stress on a fine one corrects for that, except in magnetic, correlated or nearly gapless insulators. The moduli are Hill's means at 0 K. The DFT code relaxes the crystal and each strained cell's atoms, and gives the stresses. Our own scripts combine them and fit the constants.", "caveats": ["Our PAW files hold the 4f electrons of Er in the core, as those of a trivalent ion, so its 4f moments and levels are left out unless a method treats that shell by name."]}, "notes": ["The DFT code strained the relaxed crystal in HSE06+D3. Its stresses aren't corrected for its coarse k-mesh, since r²SCAN may not hold this insulator's state."], "values": {"bulk_modulus_in_HSE06+D3_in_GPa": 103, "shear_modulus_in_HSE06+D3_in_GPa": 51, "Young's_modulus_in_HSE06+D3_in_GPa": 131}, "structure": {"cell": {"a": 6.508}, "sites": [["Er", "4a", 0, 0, 0], ["Pd", "4c", 0.25, 0.25, 0.25], ["Bi", "4b", 0.5, 0.5, 0.5]], "relaxed_in": "HSE06+D3", "starting_structure": "a calculated one from the Materials Project"}, "notes_on_the_results": {"notes": ["Elastic constants in GPa (atoms relaxed under strains of about 1%): C₁₁ = 165, C₁₂ = 72.5, C₄₄ = 53.8.", "A polycrystal, by Hill's mean: bulk modulus 103 GPa, shear modulus 50.7 GPa, Young's modulus 131 GPa, Poisson's ratio 0.29."]}, "run_times": {"this_calculation": ["HSE06+D3 relaxation in a fixed cell for the elastic constants, 3 runs (3 atoms, 5×5×5 k-mesh): from 11 s (1 step) to 54 s (4 steps) on 16 vCPUs (AMD EPYC), summing to 1.8 min."]}}